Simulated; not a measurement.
{"material": "amorphous As₄₀S₅₀Se₁₀", "nominal_atomic_percent": {"As": 40.0, "S": 50.0, "Se": 10.0}, "how_its_cells_were_made": "A learned potential (a NEP) cooled 6 melts of about 100 atoms (starting temperature 1200 K) at 0.7 K/ps, under 0.3 GPa, and another, PET-MAD, annealed them. VASP, in r²SCAN+rVV10 without spin, then relaxed each glass's atoms and volume at 0 K. The melts were cooled under a load, which was chosen to bring six trial glasses near their measured densities. So fast a quench leaves more disorder than a real glass has, and the composition may really crystallise or unmix.", "cell": "Number 2 of 6. One cell's values scatter about the glass's.", "atoms_in_the_cell": {"As": 40, "S": 50, "Se": 10}, "structure": {"method": "A learned potential's quench, last relaxed in r²SCAN+rVV10 by our DFT code.", "cubic_cell_side_angstrom": 13.795, "positions_angstrom": {"As": [[2.54, 7.25, 8.55], [2.31, 7.55, 2.13], [4.43, 3.17, 1.71], [5.97, 6.36, 2.37], [7.12, 2.13, 12.04], [3.32, 4.54, 10.04], [11.73, 0.64, 9.5], [3.02, 10.65, 0.73], [12.72, 2.64, 13.07], [6.66, 7.45, 7.52], [6.61, 11.23, 3.56], [3.51, 13.08, 11.93], [10.57, 5.97, 5.95], [8.68, 12.5, 12.45], [5.57, 3.15, 5.42], [10.36, 6.32, 11.23], [8.19, 11.39, 6.72], [12.16, 3.13, 7.2], [11.6, 11.96, 2.83], [0.12, 8.76, 12.12], [0.29, 5.87, 13.69], [13.5, 11.95, 10.51], [11.91, 8.41, 3.56], [3.43, 13.49, 8.52], [4.25, 0.16, 4.25], [9.41, 0.96, 6.31], [1.35, 12.71, 6.17], [12.16, 1.45, 3.79], [8.56, 3.47, 4.61], [9.97, 3.13, 1.44], [10.18, 9.84, 0.54], [2.38, 2.6, 12.56], [2.38, 8.57, 5.17], [9.53, 5.08, 2.95], [6.3, 2.77, 8.79], [8.67, 9.12, 9.38], [5.78, 10.95, 13.27], [5.3, 10.33, 5.58], [8.73, 4.66, 10.12], [7.58, 6.31, 13.18]], "S": [[7.02, 4.8, 1.06], [6.81, 2.34, 3.67], [8.23, 12.37, 4.65], [7.1, 11.14, 11.45], [0.81, 1.67, 0.09], [6.44, 9.11, 0.72], [11.29, 8.14, 5.72], [6.31, 0.99, 10.2], [12.55, 7.54, 13.52], [13.5, 4.47, 11.97], [4.35, 6.55, 9.73], [7.44, 0.35, 13.4], [11.61, 10.58, 10.9], [8.65, 11.57, 0.74], [1.01, 7.17, 3.99], [2.24, 0.87, 6.97], [9.06, 8.19, 11.43], [3.99, 9.62, 12.36], [11.93, 9.28, 9.37], [12.05, 11.07, 0.77], [13.06, 2.48, 9.21], [6.45, 1.56, 6.9], [6.39, 8.94, 9.21], [3.12, 10.37, 10.75], [5.01, 7.55, 0.55], [11.51, 4.97, 4.14], [2.12, 0.2, 10.38], [2.5, 11.54, 7.77], [6.89, 5.22, 11.23], [3.86, 8.6, 3.42], [12.52, 13.74, 11.54], [5.99, 11.77, 7.13], [12.07, 5.39, 7.59], [4.06, 1.21, 13.09], [6.96, 8.75, 5.59], [10.05, 1.35, 2.89], [13.18, 13.57, 2.64], [9.96, 2.77, 7.63], [13.37, 7.88, 10.1], [8.91, 7.26, 8.11], [12.92, 12.74, 8.49], [1.25, 9.44, 1.28], [5.38, 12.89, 2.59], [9.74, 5.71, 13.3], [4.1, 3.2, 8.36], [2.63, 12.38, 4.29], [3.12, 4.25, 0.17], [4.27, 5.04, 3.07], [1.55, 5.19, 8.79], [7.06, 4.84, 5.71]], "Se": [[9.69, 9.21, 2.83], [12.94, 10.51, 4.23], [2.87, 1.78, 2.98], [9.08, 13.18, 8.1], [9.39, 2.62, 11.36], [12.29, 3.71, 1.39], [11.63, 0.08, 5.73], [1.73, 12.28, 13.41], [1.85, 7.06, 12.26], [3.65, 6.94, 6.41]]}}, "density": {"method": "The volume that VASP's r²SCAN+rVV10 gave after the learned potential's quench.", "known_error": "It was about 4% under the measured density in 32 chalcogenide glasses and films.", "g_per_cm3": 3.41}, "thermal_conductivity": {"method": "Calculated by the harmonic theory of Allen and Feldman, in r²SCAN+rVV10 without spin, by our plane-wave PAW DFT code. That relaxed the cell's atoms again at its volume, to 0.003 eV/Å, and found its force constants by perturbation theory, at 300 eV and Γ. They were interpolated to 4×4×4 wavevectors, with the long-ranged forces of the Born charges. A mode's diffusivity sums its couplings to the others by the heat flux, and we gave that sum's delta function a Gaussian's standard deviation of 0.55 meV, which is four spacings of the lower half of the modes. The modes have Bose–Einstein statistics, and the structure is frozen at every temperature. Anharmonicity, the long free paths of sound waves, any electrons' heat and a film's interfaces are left out.", "known_error": "It usually reads low, and it failed its check on changes. For about 35 chalcogenide glasses and films at room temperature, it gave a median of about 0.75 of the measured value, and 0.6 to 1.15 for eight in ten. Most bulk selenides read about 0.7, as did Ge₂Sb₂Te₅, the best-measured film, while one laboratory's films and two Te-rich glasses mostly read high. It followed the changes among bulk Ge–Ga–Se glasses, but among like tellurides it did worse than assuming none. Other temperatures are unchecked, and many such glasses soften or crystallise below 600 K.", "at_300_k_w_per_m_k": 0.189, "along_x_y_and_z_at_300_k_w_per_m_k": [0.15, 0.218, 0.198], "by_temperature_w_per_m_k": {"100 K": 0.157, "150 K": 0.173, "200 K": 0.181, "250 K": 0.186, "300 K": 0.189, "400 K": 0.192, "500 K": 0.193, "600 K": 0.194}}, "dielectric_response": {"method": "Perturbation theory in r²SCAN+rVV10 by our DFT code, on one shifted k-point, with the ions' part from the harmonic modes at Γ. One soft mode can dominate that part in a cell.", "known_error": "These weren't checked against measurements, and defect levels in a quenched cell's gap can inflate them. In 99 chalcogenide cells the electronic constant was a median 6% above that of a method in VASP, and the static one 9%.", "electronic_dielectric_constant": 6.94, "static_dielectric_constant": 10.0, "mean_born_charges_e": {"As": 1.96, "S": -1.33, "Se": -1.21}}, "run_times": ["r²SCAN+rVV10 relaxation, perturbation theory with a field and Allen–Feldman sums in our DFT code (100 atoms): 531 s on 16 vCPUs (AMD EPYC)."]}